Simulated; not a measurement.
{"formula": "In2TaF8", "space_group": "P-1", "property": "electric field gradients and quadrupole couplings", "method": {"name": "r²SCAN+rVV10", "program": "dft", "known_error": "In our tests on 74 crystals, 83 quadrupole couplings of various elements lay typically 10% from the measured ones, and within 25% four times in five, though small ones can be far off."}, "notes": ["The gradients are for atoms at rest. Vzz is the tensor's principal value of largest size. A coupling is the size of eQVzz/h, for the isotope's tabulated quadrupole moment Q (Stone, IAEA, INDC(NDS)-0833, 2021). A site's number counts its element's sites in the structure's order.", "Spin–orbit coupling is left out, which can move the gradients at and beside In and Ta. In our tests it moved some heavy elements' by next to nothing, and Bi's in Bi₂Se₃ by over half."], "caution": "Some of these results are doubtful; see the notes after them.", "values": {"sites": {"In": {"Vzz_1e21_V_per_m2": -17.0, "asymmetry": 0.54, "Vzz_axis": "at 15° to its shortest bond (to F)", "isotope": "115In", "quadrupole_coupling_size_MHz": 317, "highest_NQR_line_MHz": 51.6}, "Ta": {"Vzz_1e21_V_per_m2": 14.5, "asymmetry": 0.78, "isotope": "181Ta", "quadrupole_coupling_size_MHz": 1114, "highest_NQR_line_MHz": 223}, "F1": {"Vzz_1e21_V_per_m2": 3.73, "asymmetry": 0.08}, "F2": {"Vzz_1e21_V_per_m2": -7.32, "asymmetry": 0.32}, "F3": {"Vzz_1e21_V_per_m2": 4.97, "asymmetry": 0.3}, "F4": {"Vzz_1e21_V_per_m2": 6.27, "asymmetry": 0.36}}}, "structure": {"cell": {"a": 4.535, "b": 5.954, "c": 7.485, "alpha": 65.83, "beta": 82.91, "gamma": 69.51}, "sites": [["In", "2i", 0.3647, 0.2819, 0.4464], ["Ta", "1a", 0, 0, 0], ["F", "2i", 0.0831, 0.1338, 0.1715], ["F", "2i", 0.1835, 0.6225, 0.527], ["F", "2i", 0.302, 0.117, 0.8186], ["F", "2i", 0.3064, 0.6629, 0.1322]], "relaxed_in": "r²SCAN+rVV10", "starting_structure": "a calculated one from the Alexandria database"}, "ground_state": {"method": "r²SCAN+rVV10", "program": "dft", "energy_above_hull_meV_per_atom": 72, "magnetic_order": "none"}, "notes_on_the_results": {"notes": ["By Löwdin's projections, In's p orbital along the axis of Vzz holds 0.47 electrons, and the two across it 0.24 each on average. These counts move charge from anions to cations, so they compare only between sites with like neighbours, and to about 0.03 electron. In our tests such counts followed large changes of a gradient, but not always those of about 10%.", "At Ta, F1, F2, F3 and F4, a coarser mesh of k-points may change the gradient by up to a quarter, or by 0.04 × 10²¹ V/m² where it is small.", "The remaining notes are on the crystal's structure and ground state.", "The crystal's relaxation moved far from the starting structure.", "The ground state's Fermi level lies about 1.4 eV above a gap of about 1.6 eV, with 1 electron between them for every 11 atoms, and about 0.5 eV below a gap of about 0.5 eV, with 1 hole between them for every 11 atoms.", "In our runs, under 1% of the halogen-rich crystals that began from a measured structure were metals without moments. So the real crystal may distort, split its valences or take moments, and have a gap, though HSE06 seldom opened one in such a metal's own structure."]}, "run_times": {"this_property": ["r²SCAN+rVV10 single point with electric field gradients, 2 runs (11 atoms): 14 s (528 k-points) and 31 s (1,232 k-points) on 16 vCPUs (AMD EPYC).", "r²SCAN+rVV10 single point (11 atoms, 528 k-points): 21 s on 16 vCPUs (AMD EPYC).", "Together these used 18 vCPU-minutes."]}}